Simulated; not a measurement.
{"formula": "NiRuGaAl", "space_group": "Pmmm", "property": "Bader charges", "method": {"name": "r²SCAN, with Bader's analysis of the density", "program": "our DFT code", "known_error": "In our tests on over 100 crystals, our DFT code's and VASP's mean charges of an element differed by 0.01 e in the median, and by about 0.3 e at most, in perchlorates, where our DFT code's match a calculation with all the electrons."}, "notes": ["A Bader charge is not an oxidation state: in a salt it's usually smaller, and in an alloy it also counts how the atoms share the space.", "Our own script averages the atoms' charges, and gives any maximum of the density on a bond between two like atoms of a non-metal or metalloid to those atoms.", "Electrons between the atoms, as in an electride, count as an atom's unless the density has a maximum there."], "structure": {"cell": {"a": 3.032, "b": 4.068, "c": 4.091}, "sites": [["Ni", "1a", 0, 0, 0], ["Ru", "1g", 0, 0.5, 0.5], ["Ga", "1f", 0.5, 0.5, 0], ["Al", "1d", 0.5, 0, 0.5]], "relaxed_in": "r²SCAN", "starting_structure": "a calculated one from the Alexandria database"}, "values": {"mean_charges_e": {"Ni": -0.77, "Ru": -1.64, "Ga": 0.39, "Al": 2.01}, "mean_basin_volumes_Å3": {"Ni": 14.1, "Ru": 19.6, "Ga": 11.4, "Al": 5.3}}, "ground_state": {"method": "r²SCAN", "program": "our DFT code", "energy_above_hull_meV_per_atom": 2, "magnetic_order": "none"}, "run_times": {"this_property": ["Our DFT code, r²SCAN single point with Bader charges (4 atoms, 4,224 k-points): 30 s on 4 vCPUs (AMD EPYC)."]}}